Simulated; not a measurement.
{"formula": "Ba2RhGe", "space_group": "R3m", "property": "magnetic ground state among collinear orders", "method": {"name": "r²SCAN+rVV10", "program": "dft", "known_error": "On metals with no moment on V to Ni or in an f shell in our tests, it told rightly whether a magnet has a net moment or is an antiferromagnet in 4 of 7, gave moments to 7 of 18 that have no magnetic order, and made weak magnets' moments several times too large. Its competing phases and elements may have used one too. Put on one zero, their energies agreed within 0.13 meV per atom in nine of ten, but about one magnetic run in fifty ended in another state."}, "notes": ["The moments are spins alone, and a site's is that within a sphere whose radius is about 0.4 of its atom's shortest bond.", "r²SCAN+rVV10 can give a metal moments that are too large, or that the real one lacks, and can choose the wrong order."], "caution": "Some of these results are doubtful; see the notes after them.", "values": {"magnetic_order": "antiferromagnetic", "kind_of_order_is_decided_in_this_method": true, "net_moment_μB_per_formula_unit": 0.0, "site_moments_μB": {"Rh": [0.05, -0.05]}, "list_of_orders": [{"order": "the ground state's order (spins opposed in 2/3 of the Rh–Rh pairs at 4.37 Å and 2/3 at 9.21 Å)", "energy_meV_per_magnetic_atom": -13.0}, {"order": "parallel spins (0.2 μB on Rh)", "energy_meV_per_magnetic_atom": 0}, {"order": "spins opposed in none of the Rh–Rh pairs at 4.37 Å and all at 9.21 Å (0.2 μB on Rh)", "energy_meV_per_magnetic_atom": 1.8}, {"order": "no moments", "energy_meV_per_magnetic_atom": 12.5}]}, "structure": {"cell": {"a": 4.369, "c": 26.231}, "sites": [["Ba", "3a", 0, 0, 0], ["Ba", "3a", 0, 0, 0.1648], ["Rh", "3a", 0, 0, 0.4159], ["Ge", "3a", 0, 0, 0.7491]], "relaxed_in": "r²SCAN+rVV10", "starting_structure": "a calculated one from the Alexandria database"}, "ground_state": {"method": "r²SCAN+rVV10", "program": "dft", "energy_above_hull_meV_per_atom": 51}, "notes_on_the_results": {"notes": ["By their coarse meshes of k-points, the list's energies can be several meV off.", "Spins are opposed in 2/3 of the Rh–Rh pairs at 4.37 Å. The spins form alternating (012) layers, 3.6 Å apart.", "This is the lowest state found from five collinear starts. The list's distances and energies, per Rh, are from rougher runs with fewer k-points, on the structure relaxed from parallel spins. With the two compared states relaxed and with the full k-points, this state lies 19.9 meV per Rh below parallel spins.", "In its magnetic order, a distortion strains the crystal by up to 1.5% and shifts atoms by up to 0.05 Å, which is averaged out in the structure that is given."]}}